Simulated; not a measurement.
{"formula": "TiSb", "space_group": "P6_3/mmc", "property": "relaxed structure and formation energy", "method": {"name": "r²SCAN", "program": "dft", "known_error": "On compounds other than oxides and halides in our tests, it missed measured formation enthalpies by 0.06 eV per atom and volumes by 1.6% on average."}, "notes": ["A learned potential took the relaxation's first steps, and DFT finished it. No distortion of lower symmetry was looked for, except any that an order of spins or orbitals brings, so the crystal may be unstable against one.", "The values with spin–orbit coupling rest on a further run, with no atom moved and the spins started along c. All the others leave it out.", "The hull is built from a list of measured and predicted phases of these elements, in the same method. Most of those were relaxed by a learned potential and then loosely by DFT, which in a few left the potential's cell as it was.", "In our tests the cohesive energies of 22 transition metals missed by 0.4 eV per atom on average, and a compound carries its elements' errors in proportion.", "The states at the Fermi level are averaged over about 0.1 eV.", "The formation energy is relative to ω-Ti (lower in r²SCAN than its usual form) and rhombohedral Sb.", "The relaxed crystal is itself among the listed phases, one from the Materials Project."], "caution": "Some of these results are doubtful; see the notes after them.", "values": {"formation_energy_eV_per_atom": -0.568, "energy_above_hull_meV_per_atom": 0, "cohesive_energy_eV_per_atom": 4.18, "band_gap_eV": 0.0, "states_at_fermi_level_per_eV_per_atom": 0.77, "unenhanced_sommerfeld_coefficient_mJ_per_K2_per_mol_of_atoms": 1.82, "density_g_per_cm3": 6.39, "volume_Å3_per_atom": 22.02, "magnetic_order": "antiferromagnetic", "kind_of_order_is_decided_in_this_method": false, "net_moment_μB_per_formula_unit": 0.0, "formation_energy_with_spin_orbit_eV_per_atom": -0.567, "band_gap_with_spin_orbit_eV": 0.0, "states_at_fermi_level_with_spin_orbit_per_eV_per_atom": 0.77, "dimensions_of_bonding": 3, "is_polar": false, "nearest_neighbours_Å": {"Ti–Sb": 2.81}, "neighbours": {"Ti": "6 Sb at 2.81 Å and 2 Ti at 3.10 Å", "Sb": "6 Ti at 2.81 Å [distorted trigonal prism]"}, "shortest_distances_of_other_pairs_Å": {"Sb–Sb": 3.88}, "lowest_mixture_of_other_formulas": [{"formula": "Ti10Sb7", "space_group": "P-31m", "share_of_atoms": 0.654, "formation_energy_eV_per_atom": -0.566, "structure_is_by_analogy": true}, {"formula": "TiSb2", "space_group": "I4/mcm", "share_of_atoms": 0.346, "formation_energy_eV_per_atom": -0.417, "structure_is_from": "the Materials Project"}], "energy_above_that_mixture_meV_per_atom": -54}, "measured": ["Measured at an unlisted temperature: a = 4.103 Å and c = 6.284 Å (Journal of Alloys and Compounds 349, 164, 2003; COD 1531830). The relaxed volume is 3.8% smaller.", "The measured enthalpy of formation is −0.656 ± 0.025 eV per atom, at 298 K, by direct synthesis calorimetry, taken here to be of the form with space group P6_3/mmc (Meschel and Nash, Journal of Alloys and Compounds, 2020).", "A measured enthalpy of formation is usually for about 298 K, and from the elements in their standard states. It includes zero-point motion and the heat that the compound and its elements take up from 0 K, which a calculated formation energy leaves out.", "Measured: formation enthalpy -126.6 kJ/mol (powder, 298 K, high-temperature direct synthesis calorimetry).", "Measured: formation enthalpy -0.7286 eV/atom (combustion calorimetry).", "Measured: volume 22.91 Å³/atom (diffraction)."], "structure": {"cell": {"a": 4.053, "c": 6.194}, "sites": [["Ti", "2a", 0, 0, 0], ["Sb", "2c", "1/3", "2/3", 0.25]], "relaxed_in": "r²SCAN", "before_relaxation": {"source": "a measured one from the Crystallography Open Database", "space_group": "P6_3/mmc", "cell": {"a": 4.103, "c": 6.284}, "sites": [["Ti", "2a", 0, 0, 0], ["Sb", "2c", "1/3", "2/3", 0.25]]}}, "notes_on_the_results": {"notes": ["Only estimates put some other structures of this formula higher, so one may still be lower. They rest partly on a stored DFT result in the DFT code's r²SCAN+rVV10, shifted by a fit to the scale of the DFT code's r²SCAN, and partly on structures that a learned potential relaxed, and DFT didn't. Of those with another symmetry than this one, the nearest are in space groups Cmcm and P2_13, and are estimated to lie about 25 and 30 meV per atom higher.", "The magnetic order is undecided, since the lowest states are too close to rank with confidence. DFT often gives a metal weak moments that the real one lacks, so this one's may not be real."]}, "run_times": {"relaxation_and_ground_state": ["r²SCAN single point, 10 runs: from 3 s (4 atoms, 486 k-points, light settings) to 85 s (8 atoms, 300 k-points, spin-polarised, light settings) on 4 vCPUs, summing to 6.0 min.", "r²SCAN single point (8 atoms, 1,408 k-points, spin-polarised): 38 s on 16 vCPUs (AMD EPYC).", "r²SCAN relaxation, 2 runs (4 atoms, 486 k-points, spin-polarised, 5 steps): 62 to 68 s each on 4 vCPUs (AMD EPYC).", "r²SCAN relaxation, 3 runs (4 atoms, 2,816 k-points, 5 steps): from 21 s to 85 s (spin-polarised) on 16 vCPUs, summing to 3.0 min.", "r²SCAN single point with band energies (8 atoms, 1,408 k-points, bands at 225 k-points, spin-polarised): 32 s on 16 vCPUs (AMD EPYC).", "r²SCAN single point with density of states (8 atoms, 108 k-points, 864-point k-mesh for the density of states, spin-polarised): 19 s on 16 vCPUs (AMD EPYC).", "r²SCAN+SOC single point with density of states (8 atoms, 108 k-points, 864-point k-mesh for the density of states): 3.2 min on 16 vCPUs (Intel Xeon).", "Together these used 2.6 vCPU-hours."]}}